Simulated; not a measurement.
{"formula": "MnRhPt6", "space_group": "Fm-3m", "property": "magnetic moments under pressure", "method": {"name": "r²SCAN, from cells of slightly less and more volume with the shape and atoms relaxed, at 0 K", "program": "dft", "known_error": "In our tests of r²SCAN on three strongly magnetic metals, the net moment's fall with pressure was within 12% of the measured one in two of them, but three times too small in YFe₂, and in 29 crystals whose d ln m/d ln V was 1 or more, another meta-GGA found no magnetic order in half, and typically differed by a factor of two in the rest."}, "notes": ["The values leave out spin–orbit coupling.", "The remaining notes are on the crystal's structure and ground state.", "r²SCAN can give a metal moments that are too large, or that the real one lacks, and can choose the wrong order."], "values": {"log_moment_slope_with_log_volume": 0.52, "hydrostatic_bulk_modulus_GPa": 250}, "structure": {"cell": {"a": 7.82}, "sites": [["Mn", "4a", 0, 0, 0], ["Rh", "4b", 0.5, 0.5, 0.5], ["Pt", "24d", 0, 0.25, 0.25]], "relaxed_in": "r²SCAN", "starting_structure": "a guess, made by putting other elements into another crystal's structure, and relaxing or resizing it with learned potentials"}, "ground_state": {"method": "r²SCAN", "program": "dft", "energy_above_hull_meV_per_atom": 0, "magnetic_order": "antiferromagnetic"}, "notes_on_the_results": {"notes": ["With 2% less and more volume (steps of 0.02 in ln V), and the shape and atoms relaxed, in the same magnetic order, the pressure changes by +5.27 and −4.73 GPa, which is a bulk modulus of 250 GPa.", "The integral of the spin density's size, which is 0.59 μB per atom, changes by −0.92% when squeezed and by +1.14% when stretched, so d ln m/d ln V is 0.52."]}, "run_times": {"this_property": ["r²SCAN relaxation in a fixed cell, 7 runs (16 atoms, 392 k-points, spin-polarised, 1 step): 14 to 43 s each on 16 vCPUs, summing to 3.6 min."]}}